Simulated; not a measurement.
{"formula": "CuInTe2", "space_group": "I-42d", "property": "the elastic constants, and the bulk, shear and Young's moduli", "method": {"name": "small strains, starting from the crystal as relaxed in BEEF-vdW", "program": "VASP 6.6.1", "run_in": "BEEF-vdW", "as_run": ["VASP strained the relaxed crystal, in BEEF-vdW."], "in_general": "The cell is strained slightly along each independent direction, its atoms are relaxed, and the elastic constants are read from the stresses, in the ground state's own method and magnetic order. The moduli are Hill's means for a dense polycrystal at 0 K. They say how a perfect crystal gives at first, and nothing of when it yields or breaks. Our DFT code, VASP or ABINIT gives the forces and stresses, and our own scripts fit the constants to them. Outside our DFT code they also relax the atoms, and they correct VASP's stress for its cutoff."}, "notes": ["VASP strained the relaxed crystal, in BEEF-vdW."], "values": {"bulk_modulus_in_GPa": 38, "shear_modulus_in_GPa": 18, "Young's_modulus_in_GPa": 46}, "structure": {"cell": {"a": 6.353, "c": 12.767}, "sites": [["Cu", "4a", 0, 0, 0], ["In", "4b", 0, 0, 0.5], ["Te", "8d", 0.2168, 0.25, 0.125]], "relaxed_in": "BEEF-vdW", "starting_structure": "a measured one from the Crystallography Open Database"}, "notes_on_the_results": {"notes": ["Elastic constants in GPa (atoms relaxed under strains of about 2%, x along a and y in the plane of a and b): C₁₁ = 53.2, C₁₂ = 31.6, C₁₃ = 30.9, C₃₃ = 53.1, C₄₄ = 24.1, C₆₆ = 24.6.", "A polycrystal, by Hill's mean: bulk modulus 38.5 GPa, shear modulus 17.7 GPa, Young's modulus 46.0 GPa, Poisson's ratio 0.30."]}, "run_times": {"this_calculation": ["The learned potential PET-OMat, finite-difference Hessian to precondition DFT's relaxation, 4 runs (8 atoms): 8 to 9 s each on 4 vCPUs (Intel Xeon), summing to 35 s.", "VASP, BEEF-vdW relaxation in a fixed cell for the elastic constants, 4 runs (8 atoms, 11×11×11 k-mesh): from 12 min (3 steps) to 30 min (4 steps) on 16 vCPUs, summing to 82 min.", "Together these used 22 vCPU-hours."]}}